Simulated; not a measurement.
{"material": "amorphous Ta₆₀Pb₂₇Bi₁₃ oxide", "family": "optical oxide films and glasses", "design": {"base": "Ta", "second": "Bi", "second_percent": 13, "third": "Pb", "third_percent": 27, "fourth": null, "fourth_percent": 0}, "nominal_atomic_percent": {"Bi": 4.38, "O": 66.27, "Pb": 9.11, "Ta": 20.24}, "method": "One cell of this glass, which learned potentials quenched from the melt and DFT then relaxed. One cell's values scatter about the glass's. Springs kept the hot anions from pairing. So fast a quench leaves more disorder than a real glass has, and the composition may really crystallise or unmix. VASP then calculated the cells in r²SCAN+rVV10 at one k-point, without spin. A cell counts as relaxed if no force is over 0.15 eV/Å. A learned potential proposes how the ions follow a strain or a field, and directions in which it slides are pinned. That can leave one cell's modulus a fifth too high. The moduli are Voigt's averages, an upper bound. Neighbours are counted within 1.32 times the cation's usual distance to its three nearest anions, and their means are over the cations. The mean bond length averages each kind of bond's median. The formation energy is from the elements' crystals and molecules, whose runs had their own cutoff and k-meshes, with no correction. The electrons' responses are plain r²SCAN's. The spectrum is of independent electrons on a finer mesh, with the empty bands raised by HSE06's shift. Tauc's line is fitted where α is 30,000 to 200,000 per cm, and no gap is given where it ends well below the cells' lowest transitions. The index is at 633 nm, from ε∞ in a finite field, with that spectrum's dispersion.", "check_against_measurements": {"summary": "Against measurements on dense films and bulk glasses of oxides and oxynitrides, this method's mean error, and its root-mean-square error in a change, were: density 1% low and 5% (45 cases); Young's modulus 18% low and 21% (29 cases); index 1% high and 3% (34 cases); dielectric constant κ 3% low and 37% (76 cases); Tauc gap 13% low and 23% (31 cases, and 1 with no value). Over amorphous materials of all sorts, they were 1% high and 2% for 50 bond lengths, and 1% high and 13% for 53 coordination numbers. No formation energy or thermal conductivity was compared.", "properties": {"density": {"bar": "met", "least_change_taken_as_resolved": "12%"}, "Young's modulus": {"bar": "missed, with an error in a change of 21% (23% among films), against a bar of 11% and 64% for predicting no change", "least_change_taken_as_resolved": "26%"}, "refractive index": {"bar": "missed, with an error in a change of 4.1% among films, against a bar of 3.5% and 19% for predicting no change", "least_change_taken_as_resolved": "7%"}, "dielectric constant κ": {"bar": "missed, with an error in a change of 37% (45% among films), against a bar of 15% and 90% for predicting no change", "least_change_taken_as_resolved": "57%"}, "Tauc gap": {"bar": "missed, with an error in a change of 23%, against a bar of 9% and 39% for predicting no change", "least_change_taken_as_resolved": "26%"}, "mean bond length": {"bar": "missed, with an error in a change of 2.7% among films, against a bar of 2% and 22% for predicting no change", "least_change_taken_as_resolved": "4%"}, "mean coordination number": {"bar": "missed, with an error in a change of 13% (15% among films), against a bar of 10% and 69% for predicting no change", "least_change_taken_as_resolved": "17%"}}}, "atoms_in_the_cell": {"Bi": 4, "O": 65, "Pb": 9, "Ta": 20}, "density_g_per_cm3": 7.816, "youngs_modulus_gpa": 55.163, "mean_coordination": 5.515, "mean_bond_length_angstrom": 2.166, "formation_energy_ev_per_atom": -2.559, "static_dielectric_constant": 17.552, "refractive_index": 2.145, "tauc_gap_ev": 4.284, "bulk_modulus_gpa": 42.606, "shear_modulus_gpa": 21.478, "electronic_dielectric_constant": 4.386, "hse06_gap_between_levels_at_gamma_ev": 4.464, "failures": [], "structure_from_the_learned_potential": {"cubic_cell_side_angstrom": 11.64, "positions_angstrom": {"Bi": [[6.126, 0.11, 5.85], [6.035, 1.373, 9.86], [4.649, 2.859, 3.991], [2.607, 6.293, 2.782]], "O": [[3.792, 4.706, 5.903], [2.983, 7.056, 10.349], [10.336, 9.06, 0.334], [1.63, 5.931, 4.628], [0.906, 7.07, 0.4], [11.262, 7.646, 2.832], [6.903, 6.97, 11.157], [6.318, 1.505, 3.759], [1.432, 9.818, 1.599], [7.324, 8.219, 8.377], [2.182, 4.049, 11.293], [5.261, 9.813, 6.729], [4.4, 6.876, 7.025], [4.366, 6.724, 3.934], [8.994, 0.78, 3.793], [9.344, 10.227, 9.411], [11.23, 8.917, 7.893], [8.48, 4.441, 11.421], [0.06, 5.388, 6.92], [2.041, 0.246, 3.13], [8.415, 1.56, 6.686], [7.108, 0.207, 1.388], [8.207, 3.488, 2.444], [5.776, 2.257, 6.186], [8.358, 0.905, 9.87], [3.052, 4.318, 2.53], [5.286, 3.145, 1.959], [2.435, 9.965, 8.407], [9.393, 7.58, 9.942], [9.313, 1.757, 1.164], [4.151, 0.381, 8.874], [6.013, 4.546, 4.286], [10.516, 0.556, 7.783], [7.611, 9.522, 0.291], [4.22, 11.133, 1.642], [1.355, 1.75, 9.574], [4.883, 8.594, 0.448], [11.162, 3.208, 11.402], [1.006, 0.157, 5.92], [7.171, 3.094, 8.755], [10.146, 7.196, 4.972], [4.412, 5.649, 0.558], [8.745, 4.333, 6.597], [5.086, 3.233, 10.995], [8.068, 6.521, 3.6], [4.781, 8.639, 9.281], [2.664, 10.723, 11.081], [6.493, 7.457, 5.781], [3.937, 0.325, 5.49], [10.175, 4.78, 4.424], [1.374, 3.134, 5.753], [5.432, 10.885, 10.817], [2.455, 5.098, 8.005], [6.717, 0.176, 7.987], [9.096, 6.928, 1.369], [6.274, 9.438, 2.775], [8.696, 10.051, 6.99], [2.894, 1.862, 0.737], [9.282, 6.892, 7.401], [6.099, 4.86, 6.971], [5.255, 5.817, 9.437], [10.588, 4.889, 1.937], [0.711, 0.695, 0.529], [4.352, 3.132, 8.449], [2.3, 9.368, 5.073]], "Pb": [[2.748, 1.685, 7.633], [0.266, 10.855, 9.129], [7.818, 8.7, 4.351], [6.742, 5.245, 2.031], [9.241, 11.393, 0.021], [7.771, 5.494, 9.432], [1.777, 8.3, 7.018], [1.13, 5.818, 10.144], [10.695, 1.549, 5.656]], "Ta": [[9.908, 6.25, 3.196], [10.035, 5.695, 6.133], [2.347, 11.184, 4.865], [5.32, 5.992, 5.332], [8.702, 0.06, 8.19], [7.855, 1.536, 2.632], [7.306, 3.118, 6.952], [2.383, 11.514, 1.251], [1.776, 4.828, 6.125], [1.193, 2.331, 11.275], [9.628, 3.622, 0.913], [5.882, 10.224, 1.167], [4.71, 7.084, 10.951], [3.95, 3.678, 0.677], [4.392, 4.886, 8.021], [8.516, 7.924, 11.574], [0.169, 8.466, 1.264], [9.367, 8.665, 8.181], [5.68, 8.283, 7.559], [3.876, 10.386, 9.708]]}}, "structure_relaxed_by_dft": {"cubic_cell_side_angstrom": 11.607, "positions_angstrom": {"Bi": [[6.137, 0.099, 5.803], [6.079, 1.344, 9.858], [4.621, 2.803, 4.05], [2.608, 6.201, 2.766]], "O": [[3.751, 4.635, 5.917], [2.944, 6.989, 10.292], [10.287, 8.989, 0.33], [1.616, 5.837, 4.626], [0.929, 7.015, 0.391], [11.267, 7.592, 2.812], [6.824, 7.003, 11.12], [6.326, 1.464, 3.804], [1.45, 9.752, 1.611], [7.309, 8.239, 8.347], [2.241, 4.007, 11.299], [5.188, 9.816, 6.802], [4.363, 6.813, 7.047], [4.36, 6.65, 3.926], [8.964, 0.984, 3.207], [9.406, 10.23, 9.386], [11.232, 8.872, 7.869], [8.739, 4.918, 11.247], [0.065, 5.366, 6.967], [1.984, 0.234, 3.149], [8.38, 1.523, 6.577], [6.893, 0.27, 1.271], [8.205, 3.709, 2.352], [5.715, 2.219, 6.202], [8.346, 0.829, 9.835], [3.134, 4.203, 2.573], [5.399, 3.058, 1.997], [2.437, 9.882, 8.383], [9.332, 7.57, 9.918], [8.655, 2.085, 0.604], [4.159, 0.342, 8.867], [6.009, 4.487, 4.36], [10.512, 0.651, 7.744], [7.608, 9.527, 0.266], [4.182, 11.056, 1.689], [1.377, 1.742, 9.54], [4.814, 8.55, 0.475], [11.143, 3.157, 11.444], [1.044, 0.087, 5.983], [7.226, 3.046, 8.719], [10.216, 7.175, 4.974], [4.373, 5.6, 0.599], [8.709, 4.327, 6.573], [5.179, 3.206, 11.023], [8.063, 6.399, 3.811], [4.772, 8.548, 9.305], [2.639, 10.686, 11.049], [6.423, 7.455, 5.787], [3.941, 0.301, 5.435], [10.234, 4.734, 4.44], [1.258, 3.051, 5.764], [5.418, 10.795, 10.792], [2.425, 4.987, 8.015], [6.73, 0.194, 7.952], [8.907, 7.036, 1.573], [6.321, 9.375, 2.745], [8.713, 10.033, 6.966], [2.923, 1.815, 0.741], [9.242, 6.885, 7.371], [6.057, 4.814, 6.992], [5.218, 5.758, 9.455], [10.583, 4.953, 1.898], [0.702, 0.684, 0.54], [4.375, 3.07, 8.521], [2.332, 9.28, 5.042]], "Pb": [[2.813, 1.631, 7.619], [0.308, 10.861, 9.099], [7.832, 8.652, 4.34], [6.669, 5.417, 2.182], [9.216, 11.464, 0.099], [7.742, 5.616, 9.257], [1.763, 8.216, 7.007], [1.108, 5.746, 10.12], [10.821, 1.548, 5.614]], "Ta": [[9.904, 6.211, 3.221], [10.028, 5.672, 6.127], [2.35, 11.098, 4.854], [5.285, 5.95, 5.374], [8.709, 0.069, 8.119], [7.596, 1.759, 2.382], [7.294, 3.086, 6.913], [2.357, 11.45, 1.27], [1.735, 4.747, 6.134], [1.222, 2.313, 11.255], [9.542, 3.78, 0.777], [5.84, 10.191, 1.153], [4.669, 7.041, 10.944], [4.007, 3.609, 0.722], [4.361, 4.821, 8.053], [8.461, 7.897, 11.584], [0.178, 8.416, 1.238], [9.374, 8.651, 8.191], [5.642, 8.259, 7.558], [3.866, 10.31, 9.691]]}}, "run_times": ["melt and quench on the learned potential PET-MAD-S 1.6 (with VASP's single points, to correct its pressure), 6 runs (97 to 104 atoms): 4,137 to 7,930 s each on 4 vCPUs (AMD EPYC, Intel Xeon).", "r²SCAN+rVV10 relaxation in VASP, 6 runs (97 to 104 atoms): 530 to 2,831 s each on 16 vCPUs (AMD EPYC, Intel Xeon).", "r²SCAN response to a field in VASP, 4 runs (97 to 98 atoms): 1,590 to 2,750 s each on 16 vCPUs (AMD EPYC, Intel Xeon).", "r²SCAN response to a field in VASP (again, by damped steps, as the Born charges had missed their sum rule), 4 runs (97 to 98 atoms): 3,882 to 8,935 s each on 16 vCPUs (AMD EPYC).", "r²SCAN+rVV10 force constants in VASP, 4 runs (97 to 98 atoms): 856 to 1,604 s each on 16 vCPUs (AMD EPYC, Intel Xeon).", "r²SCAN+rVV10 elastic constants in VASP, 6 runs (97 to 104 atoms): 1,126 to 1,821 s each on 16 vCPUs (AMD EPYC).", "HSE06 levels in VASP, 4 runs (97 to 98 atoms): 338 to 464 s each on 16 vCPUs (AMD EPYC).", "r²SCAN optical spectrum in VASP, 4 runs (97 to 98 atoms): 1,024 to 1,396 s each on 16 vCPUs (AMD EPYC)."]}